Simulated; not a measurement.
{"formula": "RbLiGaI3", "space_group": "P2_1/m", "property": "Bader charges", "method": {"name": "r²SCAN+rVV10, with Bader's analysis of the density", "program": "our DFT code", "known_error": "In our tests on over 100 crystals, our DFT code's and VASP's mean charges of an element differed by 0.01 e in the median, and by about 0.3 e at most, in perchlorates, where our DFT code's match a calculation with all the electrons."}, "notes": ["Sites are numbered by element in the order of the structure's list, and are given only where an element's atoms differ by 0.05 e or more.", "A Bader charge is not an oxidation state: in a salt it's usually smaller, and in an alloy it also counts how the atoms share the space.", "Our own script averages the atoms' charges, and gives any maximum of the density on a bond between two like atoms of a non-metal or metalloid to those atoms.", "The values leave out spin–orbit coupling.", "The remaining notes are on the crystal's structure and ground state.", "The gap of a halide in r²SCAN+rVV10 is typically 25 to 35% too narrow, by our tests."], "values": {"mean_charges_e": {"Rb": 0.83, "Li": 0.89, "Ga": 0.55, "I": -0.76}, "charges_of_unlike_sites_e": {"I1": -0.76, "I2": -0.64, "I3": -0.86}, "mean_basin_volumes_Å3": {"Rb": 29.7, "Li": 4.2, "Ga": 25.0, "I": 54.7}}, "structure": {"cell": {"a": 9.854, "b": 4.704, "c": 10.506, "beta": 105.61}, "sites": [["Rb", "2e", 0.195, 0.25, 0.2337], ["Li", "2e", 0.0984, 0.25, 0.6126], ["Ga", "2e", 0.6597, 0.25, 0.129], ["I", "2e", 0.1023, 0.25, 0.8707], ["I", "2e", 0.5494, 0.25, 0.8251], ["I", "2e", 0.8076, 0.25, 0.481]], "relaxed_in": "r²SCAN+rVV10", "starting_structure": "a calculated one from the Alexandria database"}, "ground_state": {"method": "r²SCAN+rVV10", "program": "our DFT code", "energy_above_hull_meV_per_atom": 92, "magnetic_order": "none"}, "notes_on_the_results": {"notes": ["The basins leave out 5% of the cell, where the density is under 0.001 electrons per bohr³."]}, "run_times": {"this_property": ["Our DFT code, r²SCAN+rVV10 single point with Bader charges (12 atoms, 80 k-points): 21 s on 16 vCPUs (Intel Xeon)."]}}